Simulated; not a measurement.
{"formula": "YScPdGa", "space_group": "Amm2", "property": "optical response and colour of a metal", "method": {"name": "r²SCAN", "program": "dft", "known_error": "In our tests on 21 metals, its reflectance near 633 nm missed the measured one by 4 percentage points in the median, but by 19 to 28 in copper, TiN and AuAl₂, and in an earlier test by 38 in VN."}, "notes": ["The spectrum is that of independent particles, without local fields or spin–orbit coupling. The free electrons' damping isn't calculated, but taken as 0.1 eV. The transitions between bands are smeared by 0.1 eV, and their lifetimes, which would smooth peaks and dips, are left out.", "A reflectance is a flat surface's at normal incidence, and the colour is that of its mirror reflection in daylight. They and ε are means over polarisations. The film is free-standing and has that mean ε, and the sunlight is AM1.5G. The sphere is far smaller than the wavelength, and a value for a range is a mean over photon energy.", "The lowest plasmon is taken as the first energy at which ε₁ rises through zero with an ε₂ under 2, or under 5 if that zero is sharp. The strongest peak of energy loss can lie far higher. Over 8 eV ε₁ often grazes zero, so the plasmon can be many eV wide, and another zero could have counted. Its energy hasn't been tested against measurement."], "structure": {"cell": {"a": 4.36, "b": 3.545, "c": 10.948}, "sites": [["Y", "2a", 0, 0, 0], ["Sc", "2b", 0.5, 0, 0.2828], ["Pd", "2b", 0.5, 0, 0.578], ["Ga", "2a", 0, 0, 0.729]], "relaxed_in": "r²SCAN", "starting_structure": "a calculated one from the Alexandria database"}, "values": {"unscreened_plasma_energy_of_free_electrons_eV": 3.23, "least_unscreened_plasma_energy_over_polarisations_eV": 1.96, "polarisation_of_plasmon_and_onset": "along b", "lowest_plasmon_eV": 12.78, "interband_onset_eV": null, "reflectance_percent": {"450 nm": 47, "550 nm": 55, "633 nm": 54, "650 nm": 54}, "permittivity_at_633_nm": {"ε1": -2.4, "ε2": 18}, "interband_ε2": {"0.5 eV": 39, "0.75 eV": 47, "1 eV": 44, "1.25 eV": 28, "1.5 eV": 19, "2 eV": 18, "3 eV": 9.5, "5 eV": 7.4}, "plasmonic_quality_−ε1/ε2_at_633_nm": 0.13, "colour_CIELAB": {"L*": 78, "a*": 0, "b*": 8, "C*": 8}, "sunlight_absorbed_by_an_opaque_piece_percent": 43, "daylight_through_a_10_nm_film_percent": 31, "width_of_hyperbolic_range_eV": 0.0, "absorption_of_a_small_sphere_in_water_um2_per_um3": {"400 to 700 nm": 22, "700 to 1350 nm": 6.1}, "mean_interband_ε2_from_800_to_2500_nm": 36}, "ground_state": {"method": "r²SCAN", "program": "dft", "energy_above_hull_meV_per_atom": 64, "magnetic_order": "none"}, "notes_on_the_results": {"notes": ["The free electrons' plasma energy is 3.23 eV (2.7 along a, 4.5 along b and 2.0 along c). The plasmon is given for light polarised along b, where the crystal conducts best. That polarisation's ε₁ first rises through zero at 1.58 eV, but with an ε₂ of 18 that is too damped to count as a plasmon. The lowest zero that is sharp, or has little loss, is the plasmon at 12.78 eV. By axis, the lowest plasmons are: 5.96 eV (a zero at 0.38 eV is too damped) along a, none under 8 eV (a zero at 1.58 eV is too damped) along b and none under 8 eV (a zero at 0.18 eV is too damped) along c.", "Up to 8 eV, the mean ε₂ of the transitions between bands has local peaks of 48 at 0.8 eV and 10 at 4.0 eV. For light polarised along b, the ε₂ of the transitions between bands is already over 1 at 0.3 eV, the lowest energy that is looked at, so no onset is given. A clear window, in which it stays under 1 just above the plasmon, is looked for only where the plasmon lies under 5 eV.", "At 633 nm, by axis, ε is −0.83 + 15i along a, −6.1 + 22i along b and −0.37 + 18i along c. Depending on the polarisation, it reflects 50% along a, 61% along b and 52% along c, a contrast of 10 points by the unrounded values.", "The absorption of a small sphere of it in water has no strong, clear peak between 0.5 and 5 eV, but rises to 67 μm² per μm³ by 5 eV. The sphere's plasmon needs ε₁ near −3.5 and a small ε₂.", "From 0.3 eV, the lowest energy that is looked at, to 0.96 eV, ε₁ is negative for one polarisation and positive for another, and that is the widest of several such stretches. But to count as hyperbolic it has to be larger in size than ε₂ in both, and no such range is 0.05 eV wide. Within that stretch it comes nearest at 0.59 eV, where ε is 32 + 42i along a, −38 + 39i along b and 26 + 54i along c."]}, "run_times": {"this_property": ["r²SCAN single point with independent-particle optics (4 atoms, 672 k-points, 336-point k-mesh for the optics, 68 bands, k·p interpolation between the k-points): 51 s on 4 vCPUs (AMD EPYC)."]}}